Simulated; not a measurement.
{"formula": "Sr3Ir4In4", "space_group": "I-43m", "property": "surface energy and work function", "of": {"face": "(1 1 0)", "terminations": ["In, with 2 Sr at 0.58 Å beneath it as cut", "Ir, with SrIr2In2 at 1.35 Å beneath it as cut"]}, "method": {"name": "r²SCAN on a slab", "program": "dft", "known_error": "In our r²SCAN tests, work functions were 0.2 eV too low on average and up to 0.7 (37 faces of 16 crystals), and five elements' mean surface energies within 21% of measurement; compounds' are untested."}, "notes": ["The surface stress is rough: in our test on one face of a metal, it went from 0.8 to 1.9 N/m with the mesh and the thickness.", "The cut breaks 12.8 Sr–In (3.36 to 3.83 Å), 8.5 Ir–In (2.59 to 2.75 Å), 8.5 Sr–Ir (3.40 Å) and 4.3 Sr–Sr (4.08 Å) bonds per nm², for the two new faces together.", "The slab's two sides differ, so its energy and stress are their means, and any pair of numbers is in the order of the terminations.", "The slab is bare and stoichiometric. A learned potential (PET-OMat) chose its cut and starting positions, from which r²SCAN relaxed it, with its middle held. A reconstruction may have been missed, and no other thickness was tried.", "The values leave out spin–orbit coupling."], "values": {"mean_surface_energy_J_per_m2": 1.08, "work_function_eV": [3.35, 3.86], "mean_tensile_surface_stress_averaged_over_directions_N_per_m": 1.0, "outer_atoms_move_out_from_slab_middle_A": [{"In": 0.01}, {"Ir": -0.17}]}, "structure": {"cell": {"a": 8.155}, "sites": [["Sr", "6b", 0, 0.5, 0.5], ["Ir", "8c", 0.1173, 0.1173, 0.1173], ["In", "8c", 0.3003, 0.3003, 0.3003]], "relaxed_in": "r²SCAN", "starting_structure": "a calculated one from the Alexandria database", "slab": {"atoms": 22, "thickness_A": 11.5, "surface_cell": {"a": 7.06, "b": 7.06, "gamma": 109.5}}}, "ground_state": {"method": "r²SCAN", "program": "dft", "energy_above_hull_meV_per_atom": 38, "magnetic_order": "none"}, "notes_on_the_results": {"notes": ["Another cut of this face gives 1.08 J/m²."]}, "run_times": {"this_property": ["The learned potential PET-OMat, first guess at the structure, which DFT may not use (11 atoms): 12 s on 4 vCPUs (AMD EPYC).", "The learned potential PET-OMat, screening and relaxations of candidate slabs, 3 runs (at most 112 atoms): from 57 s (1 face) to 4.8 min (8 faces) on 16 vCPUs, summing to 6.7 min.", "r²SCAN relaxation in a fixed cell, 7 runs (cell with vacuum): from 62 s (22 atoms, 36 k-points, 5 steps) to 12 min (66 atoms, 15 k-points, 7 steps) on 16 vCPUs (Intel Xeon), summing to 25 min.", "r²SCAN single point, 8 runs: from 52 s (33 atoms, 49 k-points, cell with vacuum) to 3.0 min (22 atoms, 448 k-points) on 16 vCPUs, summing to 15 min.", "r²SCAN single point, 3 runs (11 atoms): from 5.0 min (768 k-points) to 5.6 min (800 k-points) on 4 vCPUs (Intel Xeon), summing to 16 min.", "Together these used 14 vCPU-hours.", "These runs were for 7 cuts of its faces together."]}}